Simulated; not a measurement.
{"formula": "CuUF6", "space_group": "P-1", "property": "magnetic ordering temperature, exchange couplings and magnons", "method": {"name": "r²SCAN+U (U = 1 eV on uranium) fit to collinear orders' energies, with a classical Monte Carlo", "program": "The DFT code and UppASD 6.0.2", "known_error": "Our tests had too few crystals with such spins to give its error."}, "notes": ["The couplings are from the energies of collinear orders, with the relaxed crystal held. 32 runs were made, in cells of up to 32 atoms. The k-meshes have 45 to 180 points.", "The Curie–Weiss temperature is much rougher than an ordering temperature, and can have the wrong sign where couplings compete.", "With a U the couplings and magnons may still be too strong. Classical spins order too low, which can hide that in the temperature.", "The remaining notes are on the crystal's structure and ground state.", "The ground state's moments on uranium are the spins alone, without the orbital moments that spin–orbit coupling brings. The real moments on uranium, and their order, may be quite different, or they may vanish.", "r²SCAN+U can choose the wrong magnetic order, or give one to a crystal that really has none."], "caution": "The crystal's structure or ground state is in some doubt; see the notes after the results.", "values": {"curie_temperature_K": null}, "structure": {"cell": {"a": 5.252, "b": 5.17, "c": 6.081, "alpha": 92.67, "beta": 118.33, "gamma": 117.42}, "sites": [["Cu", "1a", 0, 0, 0], ["U", "1g", 0, 0.5, 0.5], ["F", "2i", 0.1311, 0.3686, 0.2359], ["F", "2i", 0.1478, 0.2483, 0.7404], ["F", "2i", 0.5397, 0.9084, 0.7653]], "relaxed_in": "r²SCAN+U (U = 1 eV on uranium)", "starting_structure": "a calculated one, made by putting other elements into a structure from the Materials Project or the Crystallography Open Database and relaxing it with the learned potential PET-OMat"}, "ground_state": {"method": "r²SCAN+U", "program": "dft", "energy_above_hull_meV_per_atom": 61, "magnetic_order": "ferrimagnetic"}, "notes_on_the_results": {"notes": ["Because of the f moments of U, none of the figures below is given as a value.", "They are fitted to E = −Σ J e·e over pairs of unit vectors, so a positive J favours parallel spins. There are 16 couplings, out to 6.4 Å, which take in those of longer bonds. Of the couplings, 10 are too small to tell from none, and taken as none. The fit misses the energies by 1.9 meV per spin, where those energies span 59 meV per spin. With only 7 of the couplings it misses by 3.7, so the others may be standing in for something else, and the results are rough. The spins are Cu 1.0 and U 2.0 μB, by the orders' net moments. Spin–orbit coupling is left out, and the functional describes the f moments of U badly, so what follows may be far from the truth.", "The chief couplings in meV, each with the first atom's number of such neighbours and how their spins lie: Cu–U −15.9 (2 at 3.89 Å, opposed), −12.7 (2 at 3.89 Å, opposed); Cu–Cu −5.1 (2 at 5.25 Å, parallel), −4.7 (2 at 5.75 Å, parallel); U–U −5.8 (2 at 5.25 Å, parallel), −4.7 (2 at 5.75 Å, parallel).", "All of one atom's couplings add up to: Cu +37.4, U +36.1 meV. In such a sum each counts as positive where it favours this order. In the model, parallel spins lie 57 meV per spin above this order, with the structure held.", "In the model this order is stable against every small turn, so no spiral, canting or other order lies lower.", "In a classical Monte Carlo (UppASD) it orders at 32 K, against 142 K in mean field. In one direction its order has next to no stiffness, since its layers or chains are hardly coupled or since couplings cancel, and a lone layer or chain of such spins never quite orders. So the Monte Carlo's figure is only an estimate: the temperature at which the order spreads across the finite sample that was simulated, or across one of its layers. Whether and where the real crystal orders would depend on its anisotropy and on quantum fluctuations, which are left out. Couplings that oppose this order cancel 36% of those that favour it. The Monte Carlo's figure is sensitive to errors in that share. The Curie–Weiss temperature is −256 K for these classical spins. In a ferrimagnet the Curie–Weiss temperature describes only the susceptibility far above the transition, and says little about the transition itself.", "Magnons, by UppASD's linear spin-wave theory without anisotropy: their band is 79 meV wide, and some spins twist almost freely, at least in one direction, so no stiffness is given for the long waves.", "With the same couplings, quantum spins that all had one S would have mean-field and Curie–Weiss temperatures (S + 1)/S times as large as these classical ones. But the model's moments differ in size, and if the real spins do too, no such factor holds.", "The remaining notes are on the crystal's structure and ground state.", "The crystal's relaxation moved far from the starting structure.", "The crystal has moments on Cu, which has no U, and in our tests on such compounds so narrow a gap in r²SCAN+U was typically a seventh of HSE06's."]}, "run_times": {"this_property": ["r²SCAN+U single point, 32 runs (spin-polarised): from 18 s (8 atoms, 180 k-points) to 2.9 min (32 atoms, 45 k-points) on 16 vCPUs, summing to 44 min.", "UppASD, classical Heisenberg Monte Carlo temperature scan with the model's ground state and spin waves (2 spins and 8 couplings per cell, supercells of some thousands of spins): 28 s on 16 vCPUs (AMD EPYC).", "Together these used 12 vCPU-hours."]}}